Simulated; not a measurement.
{"formula": "CaMgSc4O8", "space_group": "R3m", "property": "refractive index and optical absorption", "method": {"name": "r²SCAN by independent particles, moved to HSE06's gap, without excitons, local fields, phonons or spin–orbit coupling", "program": "dft", "known_error": "In our tests on 54 crystals with direct gaps over 1.2 eV, it missed the refractive index measured below the gap by 3% on average, while Abbe numbers were about a quarter too high, and absorption near the edge was often only half the measured."}, "notes": ["The remaining notes are on the crystal's structure and ground state.", "The gap in r²SCAN is typically 20 to 30% too narrow, by our tests."], "values": {"refractive_index_at_long_wavelengths": 1.89, "electronic_permittivity": 3.56, "refractive_index_at_589_nm": 1.92, "refractive_index_at_589_nm_by_polarisation": {"across c": 1.93, "along c": 1.89}, "birefringence_at_long_wavelengths": 0.034, "birefringence_at_589_nm": 0.037, "abbe_number": 41, "onset_of_direct_absorption_at_1_per_μm_eV": 6.01, "onset_above_band_gap_eV": 0.36, "onset_of_direct_absorption_at_10_per_μm_eV": 6.21, "direct_absorption_at_589_nm_per_μm": 0, "efficiency_of_an_ideal_solar_cell_0.5_μm_thick_by_direct_absorption_percent": 0.0}, "structure": {"cell": {"a": 6.263, "c": 15.545}, "sites": [["Ca", "3a", 0, 0, 0], ["Mg", "3a", 0, 0, 0.3803], ["Sc", "3a", 0, 0, 0.6207], ["Sc", "9b", 0.1692, 0.8308, 0.832], ["O", "3a", 0, 0, 0.2423], ["O", "3a", 0, 0, 0.7562], ["O", "9b", 0.1599, 0.8401, 0.0936], ["O", "9b", 0.1717, 0.8283, 0.5741]], "relaxed_in": "r²SCAN", "starting_structure": "a calculated one from the Alexandria database"}, "ground_state": {"method": "r²SCAN", "program": "dft", "energy_above_hull_meV_per_atom": 99, "magnetic_order": "none"}, "notes_on_the_results": {"notes": ["Every transition is moved up by 1.27 eV, which makes the least direct gap 5.65 eV, as in HSE06. That is also its band gap.", "The transition across r²SCAN's least direct gap, at Γ, is weak: its Kane energy 2|p|²/m is 0.02 eV, as a mean over polarisations (0.03 across c and 0.00 along c). That is summed over the 2 transitions within about 0.03 eV of the lowest. The first transition at that point whose mean Kane energy is 1 eV or more lies 0.53 eV higher.", "Direct absorption that is under 1 per μm, but can still matter in a thick piece, begins at the least direct gap of 5.65 eV.", "Some polarisation reaches 1 per μm at 5.93 eV, and at 6.08 eV all of them do, a spread of 0.15 eV. By axis, it is first reached at 6.08 eV across c and 5.93 eV along c.", "Up to 13 eV, the mean ε₂, smoothed by 0.1 eV, has peaks of 4.9 at 7.6 eV, 5.2 at 8.9 eV and 6.1 at 10.2 eV.", "The onsets share the error of HSE06's gap. In our tests on crystals other than halides to which it gave 4 to 6 eV, HSE06 missed 14 measured band gaps by 0.4 eV on average, nearly always too narrow, and 28 edges of absorption by as much, either way."]}, "run_times": {"this_property": ["HSE06 single point with band energies (14 atoms, 3×3×3 k-mesh, bands at 4 k-points): 20 s on 16 vCPUs (AMD EPYC).", "r²SCAN single point with independent-particle optics, 2 runs (14 atoms, 98 k-points): 23 s (1 k-point for the optics, 49 empty bands) and 4.8 min (65 empty bands, k·p interpolation between the k-points) on 4 vCPUs (AMD EPYC).", "Together these used 26 vCPU-minutes."]}}